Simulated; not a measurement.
{"material": "amorphous SiO₂/largely crystalline HfO₂ with an oxide layer of 75% Ba and 25% La", "family": "dipole layers between amorphous silica and largely crystalline hafnia", "design": {"dopant": "Ba", "codopant": "La", "share": 25}, "added_cations_1e14_per_cm2": {"Ba": 5.44, "La": 1.81}, "method": "Learned potentials made this structure. NEP89 quenched the two films, and PET-MAD relaxed them, and then, with every mass set to 25 u, melted the middle of the stack at 5000 K, held it at 3200 K for 4.5 ps, cooled it to 1400 K in 9 ps and then to 100 K, and relaxed it. r²SCAN at 500 eV (PAW, Γ point, dipole correction) then relaxed it for up to 12 steps, towards 0.12 eV/Å. Atoms tagged 0 stayed where the potentials put them, and those tagged 2 moved as one body. The undoped stacks' and crystalline oxides' values were calculated beforehand in the DFT code, with the same PAW files. A threshold shift is the vacuum step of a blank, which is the same stack with a layer of HfO₂, less this stack's.", "check_against_measurements": "This method missed its check: for six elements, differences between mean shifts were 0.32 V off, where 0.25 was allowed and predicting no change gives 0.44. That supports a large change's direction, and not its size. The other quantities are unchecked. No measured shift was compared for Ba.", "limits": "There is no silicon channel, gate metal or fixed charge, and the layer was put at the interface by hand. The potentials have no explicit long-range electrostatics. PET-MAD's energies favour large dipoles more than r²SCAN's do, so it probably exaggerates differences between layers. The slab's free faces can set its gap. The melt's height is fixed by an assumed volume for each oxide, which the added thickness mostly repeats.", "note": "This is one small glass. Its step scatters from glass to glass by 0.6 to 1.2 V, depending on the layer, so only the mean of many is a prediction. A state's shares are as the DFT code divides it among the atoms, and another division would give other shares.", "zero_of_the_shifts": "The blank only adds HfO₂ to HfO₂, which should shift nothing, yet its vacuum step lies 0.26 ± 0.05 V from that of the stack with no layer, for an unknown cause. So the zero of these shifts is unsure by about that much, and those from the blank were mostly more negative than the measured ones.", "threshold_shift_of_all_cells_V": {"mean": -1.266, "standard_error": 0.076, "cells": 128, "mean_from_the_stack_with_no_layer": -1.001}, "r2SCAN": {"vacuum_step_hafnia_less_silica_eV": 1.256, "slab_gap_eV": 3.732, "highest_filled_state_shares": {"Si": 0.0, "O": 0.96, "Hf": 0.04, "Ba": 0.0, "La": 0.0}, "lowest_empty_state_shares": {"Si": 0.05, "O": 0.52, "Hf": 0.03, "Ba": 0.28, "La": 0.12}, "threshold_shift_V": -1.653, "largest_force_left_eV_per_angstrom": 0.088, "dopants": {"Ba": {"effective_coordination_number": 5.22, "oxygen_bond_angstrom": 2.673, "share_of_its_oxygens_on_Si": 0.59, "share_of_its_oxygens_on_Hf": 0.56}, "La": {"effective_coordination_number": 6.42, "oxygen_bond_angstrom": 2.449, "share_of_its_oxygens_on_Si": 0.83, "share_of_its_oxygens_on_Hf": 0.42}}, "Si_O_Si_bridges": 41, "oxygens_on_one_Si": 14, "O_O_bonds": 0}, "structure_from_the_learned_potentials": {"cell_angstrom": [10.5, 10.5, 31.0], "elements": "Si O O Si Si Si Si O O Si Si O Si O O O O O O Si O O Si O O O O Si O Si O Si O O O O O O Si O O O Si O Si O Si Si O Si O Si Si O O Si O O O O O O O Si O Si O O O O O O O O O O Hf O O O O O O Hf Hf O Hf Hf Hf Hf O Hf O O Hf Hf Hf O O O O O O Hf Hf O O O O O O O Hf O O Hf O O O O O Hf O Hf O O O O O O O Hf O Hf O Hf Hf O O O Hf O Hf Hf Ba Ba O Ba O La La O O O Ba O O Ba O Ba O", "tags": "11100111110010101000110110011010100010101011100001110010100110110111010111121121121111111211121121112122112111212211122121112212122112112111221111111111111111111", "positions_angstrom": [[2.312, 0.022, 12.994], [3.589, 3.949, 13.492], [2.724, 7.727, 10.797], [3.596, 3.694, 6.794], [5.059, 10.08, 8.614], [7.554, 6.51, 13.917], [2.647, 3.945, 14.836], [8.508, 1.695, 12.461], [8.865, 4.061, 13.4], [1.367, 7.186, 11.56], [6.963, 6.134, 8.381], [6.933, 4.547, 8.672], [10.278, 9.546, 11.16], [4.485, 0.013, 5.403], [5.259, 2.055, 12.693], [4.47, 0.942, 7.918], [1.388, 7.432, 13.145], [0.477, 1.61, 8.061], [4.698, 9.013, 7.466], [1.615, 8.083, 7.253], [6.375, 10.419, 14.946], [10.101, 5.636, 9.535], [4.222, 6.594, 6.747], [10.383, 3.45, 11.33], [7.924, 3.766, 10.918], [10.227, 4.294, 7.403], [6.672, 10.283, 8.78], [3.931, 8.671, 11.18], [5.966, 8.535, 16.809], [5.058, 1.201, 6.4], [7.724, 5.525, 15.249], [3.952, 9.093, 6.002], [9.967, 10.456, 9.872], [4.401, 7.62, 5.466], [2.312, 8.982, 6.044], [0.42, 6.954, 7.18], [2.389, 5.502, 15.287], [8.428, 6.353, 7.679], [4.534, 3.734, 9.891], [5.656, 6.439, 7.489], [0.216, 8.02, 10.773], [4.059, 3.789, 8.341], [6.858, 9.011, 15.538], [3.475, 3.155, 10.952], [7.234, 3.267, 9.574], [4.502, 2.638, 5.95], [7.608, 0.792, 7.881], [0.862, 3.185, 7.878], [8.03, 2.126, 8.753], [5.994, 6.336, 11.155], [1.066, 10.15, 12.003], [0.527, 4.591, 10.397], [9.959, 5.845, 7.919], [2.048, 3.235, 6.778], [9.071, 9.459, 12.189], [10.395, 0.1, 8.315], [6.882, 6.84, 9.874], [1.39, 3.783, 9.305], [3.802, 5.15, 6.145], [4.448, 9.71, 10.051], [3.615, 9.574, 12.5], [8.996, 0.065, 7.452], [3.422, 3.12, 16.009], [3.816, 2.661, 12.47], [0.916, 9.347, 8.054], [8.952, 3.169, 12.068], [5.77, 2.661, 9.92], [5.169, 7.706, 11.608], [6.688, 1.162, 6.565], [1.366, 5.58, 11.36], [2.917, 7.122, 7.662], [5.014, 5.174, 10.576], [6.283, 3.277, 16.94], [0.67, 0.577, 21.036], [5.602, 10.346, 19.376], [6.739, 0.338, 25.597], [7.352, 5.088, 17.299], [9.458, 2.898, 20.538], [8.669, 6.114, 23.956], [7.884, 5.777, 20.66], [1.259, 2.679, 18.636], [9.933, 4.074, 23.215], [5.871, 5.081, 18.772], [9.592, 8.276, 17.469], [1.772, 6.557, 17.113], [6.666, 7.846, 14.339], [2.669, 1.838, 19.938], [5.936, 5.259, 20.856], [0.055, 2.444, 22.118], [5.267, 5.914, 24.466], [9.165, 7.709, 21.821], [5.601, 2.314, 22.667], [0.523, 5.719, 20.527], [3.58, 9.506, 24.424], [4.89, 9.137, 20.688], [10.299, 6.027, 22.553], [7.606, 7.692, 23.25], [3.897, 2.465, 21.51], [0.219, 7.415, 15.948], [4.123, 2.459, 18.722], [6.652, 4.916, 25.44], [1.531, 3.341, 20.96], [0.372, 7.615, 23.72], [5.499, 9.957, 24.406], [2.392, 6.888, 20.525], [3.514, 7.772, 22.038], [7.413, 2.781, 23.507], [6.156, 6.184, 22.692], [9.04, 6.952, 13.543], [3.472, 0.005, 21.423], [1.991, 2.577, 23.341], [1.079, 8.412, 21.098], [2.744, 0.649, 23.169], [6.065, 7.985, 24.576], [8.155, 6.902, 18.045], [7.87, 7.65, 20.1], [5.869, 7.434, 19.652], [6.385, 0.37, 22.789], [4.625, 4.201, 23.443], [6.735, 8.592, 21.592], [3.513, 6.646, 24.968], [2.922, 4.104, 22.389], [3.776, 5.346, 20.907], [0.824, 9.665, 19.484], [8.548, 9.372, 23.868], [9.892, 0.906, 23.312], [2.356, 0.211, 18.754], [8.904, 2.501, 25.546], [3.528, 8.135, 19.415], [1.84, 5.74, 22.934], [4.46, 1.392, 23.993], [0.024, 4.116, 19.234], [8.743, 3.929, 18.079], [8.181, 1.03, 24.427], [3.24, 5.652, 18.242], [10.26, 9.39, 22.618], [8.306, 4.157, 24.641], [9.198, 9.05, 19.42], [0.929, 7.719, 18.535], [6.321, 3.363, 21.05], [2.463, 7.773, 23.724], [1.458, 9.704, 23.472], [4.469, 4.01, 17.55], [4.808, 7.13, 17.888], [6.754, 0.024, 11.98], [4.372, 0.124, 17.155], [8.454, 9.005, 15.892], [6.849, 2.682, 14.5], [1.896, 10.171, 14.494], [10.351, 5.274, 14.661], [10.26, 8.942, 14.16], [3.325, 7.885, 16.68], [6.682, 5.946, 12.597], [5.29, 5.759, 16.462], [7.382, 1.894, 19.3], [10.494, 10.051, 17.538], [2.673, 1.561, 12.799], [0.975, 1.579, 16.473], [1.183, 3.35, 14.576], [3.969, 7.265, 14.316], [0.511, 5.041, 17.399]]}, "structure_after_r2SCAN": {"cell_angstrom": [10.5, 10.5, 31.0], "elements": "Si O O Si Si Si Si O O Si Si O Si O O O O O O Si O O Si O O O O Si O Si O Si O O O O O O Si O O O Si O Si O Si Si O Si O Si Si O O Si O O O O O O O Si O Si O O O O O O O O O O Hf O O O O O O Hf Hf O Hf Hf Hf Hf O Hf O O Hf Hf Hf O O O O O O Hf Hf O O O O O O O Hf O O Hf O O O O O Hf O Hf O O O O O O O Hf O Hf O Hf Hf O O O Hf O Hf Hf Ba Ba O Ba O La La O O O Ba O O Ba O Ba O", "tags": "11100111110010101000110110011010100010101011100001110010100110110111010111121121121111111211121121112122112111212211122121112212122112112111221111111111111111111", "positions_angstrom": [[2.23, 0.05, 12.973], [3.398, 4.024, 13.447], [2.659, 7.831, 10.678], [3.596, 3.694, 6.794], [5.059, 10.08, 8.614], [7.461, 6.568, 13.905], [2.472, 4.028, 14.805], [8.498, 1.703, 12.452], [8.772, 4.052, 13.446], [1.348, 7.24, 11.499], [6.963, 6.134, 8.381], [6.933, 4.547, 8.672], [10.204, 9.554, 11.147], [4.485, 0.013, 5.403], [5.166, 2.159, 12.725], [4.47, 0.942, 7.918], [1.4, 7.532, 13.068], [0.477, 1.61, 8.061], [4.698, 9.013, 7.466], [1.615, 8.083, 7.253], [6.246, 10.497, 14.901], [10.086, 5.63, 9.528], [4.222, 6.594, 6.747], [10.373, 3.527, 11.384], [7.926, 3.774, 10.919], [10.227, 4.294, 7.403], [6.672, 10.283, 8.78], [3.875, 8.716, 11.159], [5.816, 8.612, 16.746], [5.058, 1.201, 6.4], [7.526, 5.58, 15.237], [3.952, 9.093, 6.002], [9.94, 10.472, 9.856], [4.401, 7.62, 5.466], [2.312, 8.982, 6.044], [0.42, 6.954, 7.18], [2.194, 5.573, 15.276], [8.428, 6.353, 7.679], [4.52, 3.736, 9.897], [5.656, 6.439, 7.489], [0.149, 8.036, 10.737], [4.059, 3.789, 8.341], [6.733, 9.089, 15.495], [3.433, 3.17, 10.928], [7.232, 3.269, 9.583], [4.502, 2.638, 5.95], [7.608, 0.792, 7.881], [0.862, 3.185, 7.878], [8.03, 2.126, 8.753], [5.944, 6.366, 11.136], [0.98, 10.185, 11.985], [0.535, 4.611, 10.402], [9.959, 5.845, 7.919], [2.048, 3.235, 6.778], [8.98, 9.443, 12.151], [10.395, 0.1, 8.315], [6.855, 6.854, 9.862], [1.39, 3.783, 9.305], [3.802, 5.15, 6.145], [4.442, 9.752, 10.049], [3.543, 9.617, 12.473], [8.996, 0.065, 7.452], [3.287, 3.214, 15.959], [3.708, 2.72, 12.474], [0.916, 9.347, 8.054], [8.932, 3.191, 12.101], [5.764, 2.671, 9.928], [5.092, 7.721, 11.572], [6.688, 1.162, 6.565], [1.418, 5.64, 11.273], [2.917, 7.122, 7.662], [4.985, 5.188, 10.558], [6.095, 3.37, 16.962], [0.454, 0.744, 20.989], [5.402, 10.431, 19.33], [6.519, 0.508, 25.568], [7.147, 5.21, 17.307], [9.242, 3.051, 20.513], [8.449, 6.285, 23.928], [7.675, 5.909, 20.612], [1.049, 2.794, 18.604], [9.713, 4.244, 23.186], [5.659, 5.226, 18.74], [9.419, 8.393, 17.459], [1.627, 6.699, 17.113], [6.585, 7.926, 14.279], [2.452, 1.968, 19.923], [5.71, 5.422, 20.847], [-0.16, 2.616, 22.112], [5.047, 6.085, 24.437], [8.947, 7.86, 21.793], [5.376, 2.498, 22.652], [0.308, 5.866, 20.494], [3.36, 9.676, 24.396], [4.669, 9.262, 20.674], [10.076, 6.192, 22.538], [7.386, 7.863, 23.221], [3.655, 2.605, 21.501], [0.066, 7.5, 15.948], [3.912, 2.565, 18.698], [6.431, 5.086, 25.411], [1.309, 3.501, 20.923], [0.151, 7.786, 23.691], [5.279, 10.127, 24.377], [2.169, 7.038, 20.51], [3.31, 7.924, 22.015], [7.193, 2.951, 23.478], [5.945, 6.346, 22.66], [8.982, 6.933, 13.597], [3.252, 0.148, 21.385], [1.771, 2.748, 23.312], [0.873, 8.566, 21.081], [2.523, 0.82, 23.14], [5.845, 8.155, 24.548], [7.963, 7.024, 18.008], [7.667, 7.784, 20.08], [5.661, 7.534, 19.662], [6.164, 0.54, 22.76], [4.405, 4.372, 23.414], [6.531, 8.755, 21.554], [3.293, 6.816, 24.939], [2.699, 4.274, 22.363], [3.557, 5.498, 20.879], [0.614, 9.817, 19.475], [8.328, 9.542, 23.839], [9.672, 1.076, 23.283], [2.164, 0.334, 18.727], [8.684, 2.672, 25.517], [3.337, 8.247, 19.38], [1.62, 5.911, 22.905], [4.24, 1.562, 23.964], [-0.165, 4.238, 19.226], [8.567, 4.041, 18.001], [7.961, 1.2, 24.398], [3.071, 5.753, 18.203], [10.04, 9.544, 22.616], [8.085, 4.327, 24.612], [9.005, 9.168, 19.386], [0.762, 7.857, 18.517], [6.075, 3.519, 21.008], [2.243, 7.943, 23.695], [1.238, 9.875, 23.444], [4.276, 4.103, 17.534], [4.641, 7.227, 17.883], [6.664, 0.073, 12.076], [4.216, 0.207, 17.134], [8.327, 9.103, 15.846], [6.727, 2.769, 14.54], [1.814, 10.211, 14.475], [10.107, 5.226, 14.938], [10.206, 8.936, 14.133], [3.168, 7.992, 16.646], [6.631, 5.987, 12.572], [5.113, 5.863, 16.431], [7.169, 2.02, 19.292], [10.289, 10.181, 17.52], [2.589, 1.59, 12.778], [0.921, 1.596, 16.465], [1.016, 3.393, 14.589], [3.884, 7.262, 14.332], [0.335, 5.18, 17.391]]}, "run_times": ["melt and quench of 2 cells with the learned potential PET-MAD, 64 runs (161 atoms): 2,527 to 5,559 s each on 4 vCPUs (AMD EPYC, Intel Xeon).", "r²SCAN relaxation, 128 runs (161 atoms): 138 to 1,475 s each on 16 vCPUs (AMD EPYC, Intel Xeon).", "HSE06 single point, 4 runs (161 atoms): 414 to 770 s each on 16 vCPUs (AMD EPYC, Intel Xeon)."]}